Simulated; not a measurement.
{"formula": "PdIn8Sn2", "space_group": "C2/m", "property": "optical response and colour of a metal", "method": {"name": "r²SCAN", "program": "dft", "known_error": "In our tests on 21 metals, its reflectance near 633 nm missed the measured one by 4 percentage points in the median, but by 19 to 28 in copper, TiN and AuAl₂, and in an earlier test by 38 in VN."}, "notes": ["The spectrum is that of independent particles, without local fields or spin–orbit coupling. The free electrons' damping isn't calculated, but taken as 0.1 eV. The transitions between bands are smeared by 0.1 eV, and their lifetimes, which would smooth peaks and dips, are left out.", "A reflectance is a flat surface's at normal incidence, and the colour is that of its mirror reflection in daylight. They and ε are means over polarisations. The film is free-standing and has that mean ε, and the sunlight is AM1.5G. The sphere is far smaller than the wavelength, and a value for a range is a mean over photon energy.", "The lowest plasmon is taken as the first energy at which ε₁ rises through zero with an ε₂ under 2, or under 5 if that zero is sharp. The strongest peak of energy loss can lie far higher. Over 8 eV ε₁ often grazes zero, so the plasmon can be many eV wide, and another zero could have counted. Its energy hasn't been tested against measurement.", "The remaining notes are on the crystal's structure and ground state.", "r²SCAN puts grey tin, the reference for Sn, about 0.1 eV per atom too far below white tin, the metal (against the real difference in Mehl et al., arXiv:2010.07168). So a metal's formation energy can be about 0.1 eV too high for each Sn atom, as our fit to measured intermetallics also finds, with a wide scatter. That changes its energy above the hull only where elemental Sn is a competing phase."], "caution": "The crystal's structure or ground state is in some doubt; see the notes after the results.", "structure": {"cell": {"a": 20.234, "b": 4.353, "c": 6.559, "beta": 98.79}, "sites": [["Pd", "2a", 0, 0, 0], ["In", "4i", 0.1361, 0, 0.9586], ["In", "4i", 0.0856, 0, 0.3808], ["In", "4i", 0.2795, 0, 0.7794], ["In", "4i", 0.5246, 0, 0.7534], ["Sn", "4i", 0.3322, 0, 0.3609]], "relaxed_in": "r²SCAN", "starting_structure": "a calculated one from the Alexandria database"}, "values": {"unscreened_plasma_energy_of_free_electrons_eV": 5.9, "least_unscreened_plasma_energy_over_polarisations_eV": 4.84, "polarisation_of_plasmon_and_onset": "in the direction in which the crystal conducts best", "lowest_plasmon_eV": 11.72, "interband_onset_eV": null, "reflectance_percent": {"450 nm": 81, "550 nm": 81, "633 nm": 80, "650 nm": 80}, "permittivity_at_633_nm": {"ε1": -30, "ε2": 28}, "interband_ε2": {"0.5 eV": 162, "0.75 eV": 100, "1 eV": 71, "1.25 eV": 51, "1.5 eV": 41, "2 eV": 26, "3 eV": 8.1, "5 eV": 2.5}, "plasmonic_quality_−ε1/ε2_at_633_nm": 1.1, "colour_CIELAB": {"L*": 92, "a*": 0, "b*": 0, "C*": 0}, "sunlight_absorbed_by_an_opaque_piece_percent": 19, "daylight_through_a_10_nm_film_percent": 14, "width_of_hyperbolic_range_eV": 0.0, "absorption_of_a_small_sphere_in_water_um2_per_um3": {"400 to 700 nm": 7.1, "700 to 1350 nm": 2.0}, "mean_interband_ε2_from_800_to_2500_nm": 78}, "ground_state": {"method": "r²SCAN", "program": "dft", "energy_above_hull_meV_per_atom": 64, "magnetic_order": "none"}, "notes_on_the_results": {"notes": ["The free electrons' plasma energy is 5.90 eV (6.4 along b, 6.3 at 27° from c and 4.8 at 18° from a). The plasmon is given for light polarised in the direction in which the crystal conducts best. With the transitions between bands, the lowest plasmon lies at 11.72 eV, where that polarisation's ε₁ rises through zero and ε₂, with the free electrons' part, is 0.35.", "For light polarised in the direction in which the crystal conducts best, the ε₂ of the transitions between bands is already over 1 at 0.3 eV, the lowest energy that is looked at, so no onset is given. A clear window, in which it stays under 1 just above the plasmon, is looked for only where the plasmon lies under 5 eV.", "At 633 nm, depending on the polarisation, the reflectance runs from 76 to 82%, a contrast of 6 points.", "The absorption of a small sphere of it in water has no strong, clear peak between 0.5 and 5 eV, but rises to 139 μm² per μm³ by 5 eV. The sphere's plasmon needs ε₁ near −3.5 and a small ε₂.", "The remaining notes are on the crystal's structure and ground state.", "The crystal's relaxation moved far from the starting structure."]}, "run_times": {"this_property": ["r²SCAN single point with independent-particle optics (11 atoms, 240 k-points, 120-point k-mesh for the optics, 162 bands, k·p interpolation between the k-points): 62 s on 16 vCPUs (AMD EPYC)."]}}